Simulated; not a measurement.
{"formula": "TiGeTe6", "space_group": "C2/m", "property": "point defect", "of": {"defect": "Br on Te's site", "site": ["Te", "4i", 0.3456, 0, 0.9812]}, "method": {"name": "HSE06 supercell at one k-point, with the atoms held where r²SCAN+rVV10 left them after a search in PBEsol, and corrected for its size", "program": "VASP 6.6.1, with our DFT code for the band gap and the permittivities, and pydefect 0.10.1 for the correction"}, "notes": ["Only the nearest neighbours are listed, so longer bonds may be left out.", "A shallow level's depth isn't the hybrid's own, since the model takes its mass and permittivity from the study in r²SCAN."], "caution": "Some of these results are doubtful; see the notes after them.", "structure": {"cell": {"a": 14.289, "b": 3.916, "c": 17.631, "beta": 104.96}, "sites": [["Ti", "4i", 0.2357, 0, 0.2598], ["Ge", "4i", 0.2203, 0, 0.4066], ["Te", "4i", 0.0893, 0, 0.1163], ["Te", "4i", 0.1281, 0, 0.6545], ["Te", "4i", 0.1831, 0, 0.8202], ["Te", "4i", 0.3456, 0, 0.9812], ["Te", "4i", 0.3746, 0, 0.5361], ["Te", "4i", 0.4149, 0, 0.7459]], "relaxed_in": "r²SCAN+rVV10", "starting_structure": "a calculated one from the Materials Project"}, "values": {"host_band_gap_eV": 0.56, "stable_charges": [1, 0], "transition_levels": [{"charges": "+1/0", "above_valence_band_eV": 0.56, "below_conduction_band_eV": 0.0, "kind": "shallow donor"}]}, "ground_state": {"method": "r²SCAN+rVV10", "program": "our DFT code", "energy_above_hull_meV_per_atom": 0, "magnetic_order": "none"}, "notes_on_the_results": {"notes": ["Charges from +1 to −3 were calculated, in a supercell of 80 atoms whose images lie 12.1 Å apart. There, at one mean-value k-point, away from Γ, VASP relaxed 21 defect structures with PBEsol, and then, with r²SCAN+rVV10, the best at each charge that the defect held. A relaxation stops, often at its first step in the second functional, once it is predicted to gain under 4 meV more in the first or 8 meV in the second, and that gain is counted. One that runs out of steps may have up to 50 meV left. The size correction (after Kumagai and Oba) uses a static permittivity of 9 to 66 by axis, from our DFT code's perturbation theory with r²SCAN. That functional gives this crystal a direct gap of only 0.53 eV, so the permittivity is a rough one, from a coarse k-mesh that avoids the points of high symmetry. Of three sites it is on the one that is lowest at a charge of +1, by 0.26 and 0.81 eV in PBEsol. Its other charges were started only there, and on another site its levels may differ. Of the six sites that Te has, only three were calculated.", "VASP then ran HSE06 on three of the defect's structures and on the perfect cell, with the atoms held. Those are the states that were stable in r²SCAN or might become so, and the hybrid hasn't tested any other charge. The valence-band top is the perfect cell's highest level, moved by r²SCAN's step from its k-point to the true top, and the gap of 0.6 eV is HSE06's by our DFT code. These values leave out spin–orbit coupling, which narrows the ground state's gap by 0.05 eV.", "As the Fermi level rises through the gap, the defect's charge goes from +1 to 0. (+1/0) is shallow: no deeper state of its electron was found, and a hydrogen-like model with a calculated band mass of 0.27 free-electron masses binds it by under 0.01 eV. No negative state was found to be stable in the gap (though the crossing (+1/−1) lies only 0.11 eV inside the conduction band).", "Counting from the valence-band top, the study from r²SCAN+rVV10's energies, in the same gap, has (+1/−1) at 0.54 eV.", "At a charge of +1, it has 5 Te at 3.04 to 3.71 Å, where Te had 5 Te at 2.91 to 3.56 Å.", "The remaining notes are on the crystal's structure and ground state.", "In r²SCAN+rVV10, a gap as narrow as this crystal's is often half the real one, or less."], "on_the_method": {"known_error": "Twenty donors' levels were 0.13 eV from measured ones on average, but the eight deeper than 0.1 eV were 0.3 off and the worst 1.2."}}, "run_times": {"this_property": ["Our DFT code, r²SCAN single point (16 atoms, 24 k-points): 12 s on 4 vCPUs (AMD EPYC).", "Our DFT code, r²SCAN single point (16 atoms, 90 k-points): 7 s on 16 vCPUs (AMD EPYC).", "Our DFT code, r²SCAN single point with band energies, 4 runs (16 atoms, 60 k-points): from 11 s (bands at 11 k-points) to 37 s (bands at 88 k-points) on 16 vCPUs (AMD EPYC), summing to 91 s.", "Our DFT code, HSE06 single point with band energies (16 atoms, 40 k-points, bands at 9 k-points): 6.9 min on 32 vCPUs (AMD EPYC).", "Our DFT code, HSE06 single point (16 atoms, 40 k-points): 4.3 min on 32 vCPUs (AMD EPYC).", "Our DFT code, r²SCAN single point with band energies (16 atoms, 48 k-points, bands at 4 k-points): 25 s on 4 vCPUs (AMD EPYC).", "Our DFT code, r²SCAN DFPT permittivity and Born charges with their ground state (16 atoms, 24 k-points): 7.0 min on 16 vCPUs (AMD EPYC).", "Our DFT code, r²SCAN DFPT Γ-point phonons with their ground state (16 atoms, 24 k-points): 36 min on 16 vCPUs (AMD EPYC).", "pydefect, finite-size charge corrections, 25 runs: 2 to 4 s each on 4 vCPUs (AMD EPYC), summing to 76 s.", "Its runs, timed or not, include those on the perfect crystal, and the semilocal search for the defect's structures."]}}